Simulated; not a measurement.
{"material": "amorphous Ga₀.₇Hf₀.₃O₁.₆₅ on GaN", "family": "amorphous insulators on GaN and silicon carbide", "design": {"channel": "GaN", "host": "Ga", "guest": "Hf", "share": 0.3, "nitrogen": 0}, "what": "one periodic stack of amorphous Ga₀.₇Hf₀.₃O₁.₆₅ and GaN(0001), with two interfaces", "formula": "Ga152Hf14H18N120O85", "method": "Quenched from the melt with the learned potential PET-MAD, and partly relaxed in r²SCAN with the channel's inner planes held. The barriers use this stack's line-up, HSE06 edges for the channel, and dielectric-dependent PBE0 edges for the vibrating glass. The channel is two mirrored halves, whose backs are capped with hydrogen and face each other across a gap.", "check_against_measurements": {"summary": "Barriers for holes were compared with 18 photoemission values from three groups, mostly of simple oxides on GaN. A change of insulator within one group's values was 0.63 eV off, against 1.03 eV for predicting no change, but among the metal oxides alone it was hardly better than predicting no change. Barriers for electrons failed the same check (1.6 eV off, no better than no change), and oxynitrides, the interface's own dipole and the other properties are unchecked.", "properties": {"barrier for holes": {"bar": "missed, with an error in a change of 0.63 eV, where 0.5 was allowed and predicting no change gives 1.03", "least_change_taken_as_resolved": "0.65 eV"}}, "failed": {"barrier for electrons": "an error in a change of 1.63 eV, against a bar of 0.50 and 1.60 for predicting no change"}}, "known_limit": "Against 12 measured cases on GaN and SiC, ten of this method's conduction edges were within about 0.8 eV, as often high as low. MgO's was about 3 eV too low, and that of an oxide of Al and Ti 1.5 eV too high. So a change in the barrier for electrons between insulators was no better than predicting none.", "caveats": ["By our own rule, a cell is partly crystallised if its cations' strongest Bragg peak is over half a perfect crystal's. Glassy ones have 0.15 to 0.4 of it, and some lie between.", "The hybrid's gaps of these glasses can miss those of real films by about 2 eV either way. Silica's is 9.9 eV against a measured 8.9 (Afanas'ev and Stesmans, 2000), and MgO's barriers on GaN are 2.3 eV for holes and 0.1 for electrons, against a measured 1.2 and 2.8 (Supardan and colleagues, 2019)."], "against_photoemission": "This very pair wasn't compared. In the check's Ga₂O₃ on GaN, the insulator's conduction edge over the channel's valence edge is 0.38 eV below one group's measured value, and the barrier for holes is within 0.1 eV of one group's measured value. This design may miss by another amount.", "quench_ps": 13.8, "partly_crystallised": false, "strongest_bragg_peak_of_the_cations": 0.251, "barriers_ev": {"electrons": 0.847, "holes": 1.283}, "r2scan_gap_at_one_k_point_ev": 2.283, "largest_force_left_ev_angstrom": 0.079, "structure_from_learned_potential": {"lattice_angstrom": [[9.567, 5.524, 0.0], [-9.567, 5.524, 0.0], [0.0, 0.0, 46.06]], "sites_fractional": [["Ga", 0.0008, 0.4956, 0.6093], ["Ga", 0.167, 0.8304, 0.608], ["Ga", 0.9992, 0.9949, 0.6082], ["Ga", 0.1594, 0.327, 0.6083], ["Ga", 0.333, 0.6661, 0.6094], ["Ga", 0.3292, 0.1603, 0.6085], ["Ga", 0.4991, 0.4942, 0.6097], ["Ga", 0.6662, 0.83, 0.6091], ["Ga", 0.4977, 0.9963, 0.6095], ["Ga", 0.669, 0.3313, 0.6089], ["Ga", 0.8334, 0.6634, 0.6092], ["Ga", 0.8289, 0.1593, 0.6093], ["N", 0.1659, 0.6626, 0.595], ["N", 0.3332, 0.9966, 0.5947], ["N", 0.1649, 0.1628, 0.5948], ["N", 0.3322, 0.4967, 0.5967], ["N", 0.5006, 0.8315, 0.5954], ["N", 0.4992, 0.3287, 0.5957], ["N", 0.6647, 0.662, 0.5958], ["N", 0.8319, 0.9953, 0.5948], ["N", 0.6632, 0.162, 0.5951], ["N", 0.8347, 0.4981, 0.5953], ["N", 0.9996, 0.8281, 0.5945], ["N", 0.9923, 0.3275, 0.5945], ["Ga", 0.1664, 0.666, 0.5528], ["Ga", 0.3337, 0.9997, 0.5526], ["Ga", 0.1663, 0.166, 0.5526], ["Ga", 0.3335, 0.4998, 0.5534], ["Ga", 0.5003, 0.8334, 0.553], ["Ga", 0.5002, 0.3328, 0.5531], ["Ga", 0.6666, 0.6662, 0.5531], ["Ga", 0.8331, 0.9996, 0.5527], ["Ga", 0.6663, 0.166, 0.5529], ["Ga", 0.8339, 0.4999, 0.553], ["Ga", 0.9998, 0.8325, 0.5526], ["Ga", 0.9983, 0.3326, 0.5526], ["N", 0.0, 0.5, 0.5389], ["N", 0.1667, 0.8333, 0.5389], ["N", 0.0, 0.0, 0.5389], ["N", 0.1667, 0.3333, 0.5389], ["N", 0.3333, 0.6667, 0.5389], ["N", 0.3333, 0.1667, 0.5389], ["N", 0.5, 0.5, 0.5389], ["N", 0.6667, 0.8333, 0.5389], ["N", 0.5, 0.0, 0.5389], ["N", 0.6667, 0.3333, 0.5389], ["N", 0.8333, 0.6667, 0.5389], ["N", 0.8333, 0.1667, 0.5389], ["Ga", 0.0, 0.5, 0.4964], ["Ga", 0.1667, 0.8333, 0.4964], ["Ga", 0.0, 0.0, 0.4964], ["Ga", 0.1667, 0.3333, 0.4964], ["Ga", 0.3333, 0.6667, 0.4964], ["Ga", 0.3333, 0.1667, 0.4964], ["Ga", 0.5, 0.5, 0.4964], ["Ga", 0.6667, 0.8333, 0.4964], ["Ga", 0.5, 0.0, 0.4964], ["Ga", 0.6667, 0.3333, 0.4964], ["Ga", 0.8333, 0.6667, 0.4964], ["Ga", 0.8333, 0.1667, 0.4964], ["N", 0.1667, 0.6667, 0.4825], ["N", 0.3333, 1.0, 0.4825], ["N", 0.1667, 0.1667, 0.4825], ["N", 0.3333, 0.5, 0.4825], ["N", 0.5, 0.8333, 0.4825], ["N", 0.5, 0.3333, 0.4825], ["N", 0.6667, 0.6667, 0.4825], ["N", 0.8333, 1.0, 0.4825], ["N", 0.6667, 0.1667, 0.4825], ["N", 0.8333, 0.5, 0.4825], ["N", 0.0, 0.8333, 0.4825], ["N", 1.0, 0.3333, 0.4825], ["Ga", 0.1667, 0.6667, 0.44], ["Ga", 0.3333, 1.0, 0.44], ["Ga", 0.1667, 0.1667, 0.44], ["Ga", 0.3333, 0.5, 0.44], ["Ga", 0.5, 0.8333, 0.44], ["Ga", 0.5, 0.3333, 0.44], ["Ga", 0.6667, 0.6667, 0.44], ["Ga", 0.8333, 1.0, 0.44], ["Ga", 0.6667, 0.1667, 0.44], ["Ga", 0.8333, 0.5, 0.44], ["Ga", 0.0, 0.8333, 0.44], ["Ga", 1.0, 0.3333, 0.44], ["N", 0.0, 0.5, 0.4261], ["N", 0.1667, 0.8333, 0.4261], ["N", 0.0, 0.0, 0.4261], ["N", 0.1667, 0.3333, 0.4261], ["N", 0.3333, 0.6667, 0.4261], ["N", 0.3333, 0.1667, 0.4261], ["N", 0.5, 0.5, 0.4261], ["N", 0.6667, 0.8333, 0.4261], ["N", 0.5, 0.0, 0.4261], ["N", 0.6667, 0.3333, 0.4261], ["N", 0.8333, 0.6667, 0.4261], ["N", 0.8333, 0.1667, 0.4261], ["Ga", 0.0, 0.5, 0.3836], ["Ga", 0.1667, 0.8333, 0.3836], ["Ga", 0.0, 0.0, 0.3836], ["Ga", 0.1667, 0.3333, 0.3836], ["Ga", 0.3333, 0.6667, 0.3836], ["Ga", 0.3333, 0.1667, 0.3836], ["Ga", 0.5, 0.5, 0.3836], ["Ga", 0.6667, 0.8333, 0.3836], ["Ga", 0.5, 0.0, 0.3836], ["Ga", 0.6667, 0.3333, 0.3836], ["Ga", 0.8333, 0.6667, 0.3836], ["Ga", 0.8333, 0.1667, 0.3836], ["N", 0.1667, 0.6667, 0.3697], ["N", 0.3333, 1.0, 0.3697], ["N", 0.1667, 0.1667, 0.3697], ["N", 0.3333, 0.5, 0.3697], ["N", 0.5, 0.8333, 0.3697], ["N", 0.5, 0.3333, 0.3697], ["N", 0.6667, 0.6667, 0.3697], ["N", 0.8333, 1.0, 0.3697], ["N", 0.6667, 0.1667, 0.3697], ["N", 0.8333, 0.5, 0.3697], ["N", 0.0, 0.8333, 0.3697], ["N", 1.0, 0.3333, 0.3697], ["H", 0.3333, 1.0, 0.3476], ["H", 0.1667, 0.1667, 0.3476], ["H", 0.3333, 0.5, 0.3476], ["H", 0.5, 0.8333, 0.3476], ["H", 0.6667, 0.6667, 0.3476], ["H", 0.6667, 0.1667, 0.3476], ["H", 0.8333, 0.5, 0.3476], ["H", 0.0, 0.8333, 0.3476], ["H", 1.0, 0.3333, 0.3476], ["Ga", 0.0025, 0.499, 0.9992], ["Ga", 0.1712, 0.8333, 0.0019], ["Ga", 0.0015, 0.9994, 0.001], ["Ga", 0.1673, 0.3312, 0.9994], ["Ga", 0.3353, 0.6651, 0.9998], ["Ga", 0.337, 0.1637, 0.0015], ["Ga", 0.5025, 0.5004, 0.0006], ["Ga", 0.6667, 0.8297, 0.9995], ["Ga", 0.5059, 0.9978, 0.0009], ["Ga", 0.6698, 0.3341, 0.0016], ["Ga", 0.8359, 0.6669, 0.0007], ["Ga", 0.8359, 0.1692, 0.0003], ["N", 0.1675, 0.6655, 0.014], ["N", 0.3385, 0.9985, 0.0148], ["N", 0.1699, 0.1658, 0.0137], ["N", 0.3351, 0.4968, 0.0138], ["N", 0.5019, 0.8299, 0.0143], ["N", 0.5018, 0.3337, 0.0144], ["N", 0.6691, 0.6659, 0.0142], ["N", 0.8329, 0.9986, 0.0134], ["N", 0.6685, 0.1667, 0.0145], ["N", 0.8376, 0.5017, 0.0139], ["N", 0.0029, 0.8332, 0.0143], ["N", 0.003, 0.3338, 0.0145], ["Ga", 0.1667, 0.666, 0.0563], ["Ga", 0.3343, 0.9998, 0.0568], ["Ga", 0.1672, 0.1671, 0.0563], ["Ga", 0.3334, 0.4994, 0.0561], ["Ga", 0.5001, 0.8325, 0.0563], ["Ga", 0.5004, 0.3338, 0.0566], ["Ga", 0.6669, 0.6668, 0.0564], ["Ga", 0.8328, 0.9997, 0.0561], ["Ga", 0.667, 0.1665, 0.0566], ["Ga", 0.8346, 0.5005, 0.0563], ["Ga", 0.0003, 0.8333, 0.0566], ["Ga", 0.0006, 0.3336, 0.0563], ["N", 0.0, 0.5, 0.0703], ["N", 0.1667, 0.8333, 0.0703], ["N", 0.0, 0.0, 0.0703], ["N", 0.1667, 0.3333, 0.0703], ["N", 0.3333, 0.6667, 0.0703], ["N", 0.3333, 0.1667, 0.0703], ["N", 0.5, 0.5, 0.0703], ["N", 0.6667, 0.8333, 0.0703], ["N", 0.5, 0.0, 0.0703], ["N", 0.6667, 0.3333, 0.0703], ["N", 0.8333, 0.6667, 0.0703], ["N", 0.8333, 0.1667, 0.0703], ["Ga", 0.0, 0.5, 0.1128], ["Ga", 0.1667, 0.8333, 0.1128], ["Ga", 0.0, 0.0, 0.1128], ["Ga", 0.1667, 0.3333, 0.1128], ["Ga", 0.3333, 0.6667, 0.1128], ["Ga", 0.3333, 0.1667, 0.1128], ["Ga", 0.5, 0.5, 0.1128], ["Ga", 0.6667, 0.8333, 0.1128], ["Ga", 0.5, 0.0, 0.1128], ["Ga", 0.6667, 0.3333, 0.1128], ["Ga", 0.8333, 0.6667, 0.1128], ["Ga", 0.8333, 0.1667, 0.1128], ["N", 0.1667, 0.6667, 0.1267], ["N", 0.3333, 1.0, 0.1267], ["N", 0.1667, 0.1667, 0.1267], ["N", 0.3333, 0.5, 0.1267], ["N", 0.5, 0.8333, 0.1267], ["N", 0.5, 0.3333, 0.1267], ["N", 0.6667, 0.6667, 0.1267], ["N", 0.8333, 1.0, 0.1267], ["N", 0.6667, 0.1667, 0.1267], ["N", 0.8333, 0.5, 0.1267], ["N", 0.0, 0.8333, 0.1267], ["N", 1.0, 0.3333, 0.1267], ["Ga", 0.1667, 0.6667, 0.1692], ["Ga", 0.3333, 1.0, 0.1692], ["Ga", 0.1667, 0.1667, 0.1692], ["Ga", 0.3333, 0.5, 0.1692], ["Ga", 0.5, 0.8333, 0.1692], ["Ga", 0.5, 0.3333, 0.1692], ["Ga", 0.6667, 0.6667, 0.1692], ["Ga", 0.8333, 1.0, 0.1692], ["Ga", 0.6667, 0.1667, 0.1692], ["Ga", 0.8333, 0.5, 0.1692], ["Ga", 0.0, 0.8333, 0.1692], ["Ga", 1.0, 0.3333, 0.1692], ["N", 0.0, 0.5, 0.1831], ["N", 0.1667, 0.8333, 0.1831], ["N", 0.0, 0.0, 0.1831], ["N", 0.1667, 0.3333, 0.1831], ["N", 0.3333, 0.6667, 0.1831], ["N", 0.3333, 0.1667, 0.1831], ["N", 0.5, 0.5, 0.1831], ["N", 0.6667, 0.8333, 0.1831], ["N", 0.5, 0.0, 0.1831], ["N", 0.6667, 0.3333, 0.1831], ["N", 0.8333, 0.6667, 0.1831], ["N", 0.8333, 0.1667, 0.1831], ["Ga", 0.0, 0.5, 0.2255], ["Ga", 0.1667, 0.8333, 0.2255], ["Ga", 0.0, 0.0, 0.2255], ["Ga", 0.1667, 0.3333, 0.2255], ["Ga", 0.3333, 0.6667, 0.2255], ["Ga", 0.3333, 0.1667, 0.2255], ["Ga", 0.5, 0.5, 0.2255], ["Ga", 0.6667, 0.8333, 0.2255], ["Ga", 0.5, 0.0, 0.2255], ["Ga", 0.6667, 0.3333, 0.2255], ["Ga", 0.8333, 0.6667, 0.2255], ["Ga", 0.8333, 0.1667, 0.2255], ["N", 0.1667, 0.6667, 0.2394], ["N", 0.3333, 1.0, 0.2394], ["N", 0.1667, 0.1667, 0.2394], ["N", 0.3333, 0.5, 0.2394], ["N", 0.5, 0.8333, 0.2394], ["N", 0.5, 0.3333, 0.2394], ["N", 0.6667, 0.6667, 0.2394], ["N", 0.8333, 1.0, 0.2394], ["N", 0.6667, 0.1667, 0.2394], ["N", 0.8333, 0.5, 0.2394], ["N", 0.0, 0.8333, 0.2394], ["N", 1.0, 0.3333, 0.2394], ["H", 0.3333, 1.0, 0.2616], ["H", 0.1667, 0.1667, 0.2616], ["H", 0.3333, 0.5, 0.2616], ["H", 0.5, 0.8333, 0.2616], ["H", 0.6667, 0.6667, 0.2616], ["H", 0.6667, 0.1667, 0.2616], ["H", 0.8333, 0.5, 0.2616], ["H", 0.0, 0.8333, 0.2616], ["H", 1.0, 0.3333, 0.2616], ["O", 0.2582, 0.3347, 0.6936], ["O", 0.2874, 0.835, 0.806], ["O", 0.9462, 0.3397, 0.7862], ["Hf", 0.5137, 0.3239, 0.7886], ["O", 0.1961, 0.0359, 0.8571], ["Hf", 0.8083, 0.3241, 0.9328], ["O", 0.9834, 0.4679, 0.852], ["O", 0.5055, 0.7313, 0.7979], ["Hf", 0.7458, 0.2518, 0.7704], ["O", 0.9684, 0.3044, 0.9131], ["Ga", 0.2246, 0.9596, 0.7929], ["O", 0.3735, 0.1616, 0.9619], ["O", 0.6421, 0.1648, 0.9149], ["O", 0.353, 0.3447, 0.8589], ["O", 0.981, 0.6202, 0.8045], ["O", 0.6076, 0.3097, 0.8616], ["O", 0.9685, 0.9558, 0.647], ["Hf", 0.9715, 0.1318, 0.933], ["O", 0.3202, 0.8361, 0.6957], ["Ga", 0.8706, 0.4993, 0.6733], ["Hf", 0.057, 0.3398, 0.6825], ["Hf", 0.9774, 0.223, 0.817], ["Ga", 0.6198, 0.9369, 0.9336], ["Ga", 0.9089, 0.7174, 0.8259], ["O", 0.8046, 0.2165, 0.8394], ["O", 0.073, 0.2537, 0.8559], ["O", 0.8537, 0.4786, 0.9058], ["O", 0.9448, 0.1251, 0.6935], ["Ga", 0.3184, 0.9952, 0.6726], ["Ga", 0.9758, 0.6189, 0.7636], ["O", 0.7868, 0.1113, 0.6484], ["Hf", 0.8728, 0.8803, 0.7781], ["O", 0.4827, 0.1708, 0.6905], ["O", 0.583, 0.2673, 0.7517], ["O", 0.1131, 0.3065, 0.6458], ["Hf", 0.5656, 0.4634, 0.8742], ["O", 0.0036, 0.9956, 0.9607], ["O", 0.145, 0.3189, 0.9594], ["O", 0.7708, 0.1001, 0.7467], ["O", 0.7665, 0.7506, 0.8135], ["O", 0.2098, 0.5147, 0.8969], ["Ga", 0.6789, 0.4507, 0.7328], ["O", 0.3206, 0.1486, 0.6487], ["O", 0.3075, 0.634, 0.9614], ["O", 0.4759, 0.8194, 0.9113], ["O", 0.6424, 0.8013, 0.9594], ["O", 0.5089, 0.6934, 0.6958], ["Ga", 0.834, 0.9759, 0.6683], ["Ga", 0.3534, 0.9922, 0.9449], ["O", 0.6556, 0.8184, 0.6503], ["O", 0.0666, 0.3215, 0.734], ["O", 0.6739, 0.3483, 0.9615], ["O", 0.4561, 0.4639, 0.8013], ["O", 0.336, 0.6996, 0.6489], ["Ga", 0.4574, 0.8678, 0.7905], ["O", 0.4545, 0.8605, 0.7502], ["O", 0.5002, 0.9773, 0.9607], ["O", 0.0208, 0.5057, 0.65], ["Ga", 0.6116, 0.7456, 0.8306], ["O", 0.4898, 0.9946, 0.6509], ["O", 0.0191, 0.6716, 0.6901], ["Hf", 0.155, 0.4443, 0.7666], ["Ga", 0.784, 0.3841, 0.8429], ["O", 0.0367, 0.888, 0.8024], ["Ga", 0.9446, 0.1334, 0.7326], ["O", 0.2436, 0.5555, 0.8252], ["O", 0.5962, 0.8843, 0.8486], ["O", 0.9961, 0.4838, 0.959], ["O", 0.2594, 0.7802, 0.8677], ["Ga", 0.9951, 0.8202, 0.6699], ["O", 0.1984, 0.5395, 0.6963], ["O", 0.7377, 0.5117, 0.6961], ["O", 0.3367, 0.01, 0.9064], ["Ga", 0.6299, 0.9155, 0.7337], ["Hf", 0.1468, 0.6581, 0.8341], ["Ga", 0.1786, 0.8964, 0.8802], ["Ga", 0.6347, 0.0617, 0.8359], ["O", 0.4959, 0.0355, 0.861], ["O", 0.0211, 0.8067, 0.9078], ["O", 0.5129, 0.4796, 0.6506], ["O", 0.1782, 0.8621, 0.9615], ["O", 0.8351, 0.179, 0.9609], ["O", 0.2216, 0.9176, 0.7519], ["Hf", 0.6686, 0.171, 0.6747], ["Ga", 0.6737, 0.6663, 0.942], ["O", 0.9341, 0.753, 0.7505], ["O", 0.1446, 0.962, 0.6942], ["O", 0.5285, 0.4989, 0.9598], ["O", 0.6953, 0.6182, 0.9046], ["O", 0.3553, 0.5383, 0.7498], ["Hf", 0.66, 0.6398, 0.68], ["Ga", 0.339, 0.4588, 0.8305], ["O", 0.8547, 0.3254, 0.6909], ["O", 0.4855, 0.316, 0.9073], ["O", 0.7713, 0.5596, 0.8525], ["O", 0.1709, 0.8396, 0.6484], ["Ga", 0.1769, 0.6739, 0.672], ["O", 0.1499, 0.6314, 0.7554], ["Ga", 0.3576, 0.5225, 0.7085], ["O", 0.6918, 0.3402, 0.8053], ["Ga", 0.2775, 0.7991, 0.7349], ["O", 0.5151, 0.4742, 0.7084], ["O", 0.8432, 0.6982, 0.9603], ["O", 0.0232, 0.7392, 0.8573], ["Ga", 0.4486, 0.8587, 0.876], ["O", 0.8804, 0.0376, 0.8008], ["O", 0.5989, 0.0521, 0.7963], ["Ga", 0.0132, 0.8446, 0.9457], ["Ga", 0.0743, 0.9108, 0.7303], ["Hf", 0.4128, 0.3108, 0.6781], ["O", 0.3522, 0.1426, 0.7954], ["O", 0.513, 0.5949, 0.8532], ["Ga", 0.0546, 0.3868, 0.8778], ["O", 0.7915, 0.9929, 0.9179], ["O", 0.8383, 0.4483, 0.7499], ["O", 0.6839, 0.8029, 0.7538], ["O", 0.1188, 0.1528, 0.9074], ["Ga", 0.4953, 0.827, 0.6708], ["Ga", 0.512, 0.1627, 0.8895], ["Ga", 0.5285, 0.6155, 0.7696], ["O", 0.7006, 0.332, 0.6484], ["O", 0.1678, 0.323, 0.7975], ["Ga", 0.192, 0.1844, 0.8715], ["O", 0.0073, 0.0215, 0.7478], ["Ga", 0.8825, 0.639, 0.8893], ["Ga", 0.5089, 0.3304, 0.946], ["O", 0.8325, 0.6543, 0.6497], ["Hf", 0.1635, 0.4885, 0.9386], ["O", 0.83, 0.8223, 0.6923], ["O", 0.6243, 0.5184, 0.7633], ["O", 0.6322, 0.9751, 0.6961]]}, "structure_after_r2scan": {"lattice_angstrom": [[9.567, 5.524, 0.0], [-9.567, 5.524, 0.0], [0.0, 0.0, 46.06]], "sites_fractional": [["Ga", 0.0001, 0.4976, 0.6094], ["Ga", 0.1666, 0.8329, 0.6081], ["Ga", 0.9987, 0.9969, 0.608], ["Ga", 0.159, 0.3288, 0.6082], ["Ga", 0.3322, 0.6685, 0.6095], ["Ga", 0.3294, 0.163, 0.6084], ["Ga", 0.4988, 0.4959, 0.6096], ["Ga", 0.6659, 0.8321, 0.6088], ["Ga", 0.4977, 0.9989, 0.6093], ["Ga", 0.668, 0.3327, 0.6086], ["Ga", 0.8329, 0.6653, 0.6089], ["Ga", 0.8283, 0.1612, 0.6091], ["N", 0.1653, 0.6649, 0.595], ["N", 0.3329, 0.9989, 0.5947], ["N", 0.1647, 0.1647, 0.5947], ["N", 0.3319, 0.499, 0.5967], ["N", 0.5001, 0.8335, 0.5953], ["N", 0.4988, 0.3307, 0.5955], ["N", 0.6642, 0.6638, 0.5957], ["N", 0.8317, 0.9973, 0.5946], ["N", 0.6632, 0.1639, 0.5949], ["N", 0.8343, 0.4999, 0.5952], ["N", 0.9993, 0.8302, 0.5945], ["N", 0.9921, 0.3298, 0.5945], ["Ga", 0.1663, 0.6662, 0.5529], ["Ga", 0.3337, 1.0, 0.5527], ["Ga", 0.1664, 0.1663, 0.5526], ["Ga", 0.3334, 0.5002, 0.5535], ["Ga", 0.5002, 0.8338, 0.553], ["Ga", 0.5001, 0.333, 0.553], ["Ga", 0.6665, 0.6664, 0.5531], ["Ga", 0.8331, 1.0, 0.5527], ["Ga", 0.6663, 0.1662, 0.5529], ["Ga", 0.8339, 0.5001, 0.553], ["Ga", 0.9999, 0.8327, 0.5526], ["Ga", 0.9983, 0.3329, 0.5527], ["N", 0.0, 0.5, 0.5389], ["N", 0.1667, 0.8333, 0.5389], ["N", 0.0, 0.0, 0.5389], ["N", 0.1667, 0.3333, 0.5389], ["N", 0.3333, 0.6667, 0.5389], ["N", 0.3333, 0.1667, 0.5389], ["N", 0.5, 0.5, 0.5389], ["N", 0.6667, 0.8333, 0.5389], ["N", 0.5, 0.0, 0.5389], ["N", 0.6667, 0.3333, 0.5389], ["N", 0.8333, 0.6667, 0.5389], ["N", 0.8333, 0.1667, 0.5389], ["Ga", 0.0, 0.5, 0.4964], ["Ga", 0.1667, 0.8333, 0.4964], ["Ga", 0.0, 0.0, 0.4964], ["Ga", 0.1667, 0.3333, 0.4964], ["Ga", 0.3333, 0.6667, 0.4964], ["Ga", 0.3333, 0.1667, 0.4964], ["Ga", 0.5, 0.5, 0.4964], ["Ga", 0.6667, 0.8333, 0.4964], ["Ga", 0.5, 0.0, 0.4964], ["Ga", 0.6667, 0.3333, 0.4964], ["Ga", 0.8333, 0.6667, 0.4964], ["Ga", 0.8333, 0.1667, 0.4964], ["N", 0.1667, 0.6667, 0.4825], ["N", 0.3333, 1.0, 0.4825], ["N", 0.1667, 0.1667, 0.4825], ["N", 0.3333, 0.5, 0.4825], ["N", 0.5, 0.8333, 0.4825], ["N", 0.5, 0.3333, 0.4825], ["N", 0.6667, 0.6667, 0.4825], ["N", 0.8333, 1.0, 0.4825], ["N", 0.6667, 0.1667, 0.4825], ["N", 0.8333, 0.5, 0.4825], ["N", 0.0, 0.8333, 0.4825], ["N", 1.0, 0.3333, 0.4825], ["Ga", 0.1667, 0.6667, 0.44], ["Ga", 0.3333, 1.0, 0.44], ["Ga", 0.1667, 0.1667, 0.44], ["Ga", 0.3333, 0.5, 0.44], ["Ga", 0.5, 0.8333, 0.44], ["Ga", 0.5, 0.3333, 0.44], ["Ga", 0.6667, 0.6667, 0.44], ["Ga", 0.8333, 1.0, 0.44], ["Ga", 0.6667, 0.1667, 0.44], ["Ga", 0.8333, 0.5, 0.44], ["Ga", 0.0, 0.8333, 0.44], ["Ga", 1.0, 0.3333, 0.44], ["N", 0.0, 0.5, 0.4261], ["N", 0.1667, 0.8333, 0.4261], ["N", 0.0, 0.0, 0.4261], ["N", 0.1667, 0.3333, 0.4261], ["N", 0.3333, 0.6667, 0.4261], ["N", 0.3333, 0.1667, 0.4261], ["N", 0.5, 0.5, 0.4261], ["N", 0.6667, 0.8333, 0.4261], ["N", 0.5, 0.0, 0.4261], ["N", 0.6667, 0.3333, 0.4261], ["N", 0.8333, 0.6667, 0.4261], ["N", 0.8333, 0.1667, 0.4261], ["Ga", 0.0, 0.5, 0.3836], ["Ga", 0.1667, 0.8333, 0.3836], ["Ga", 0.0, 0.0, 0.3836], ["Ga", 0.1667, 0.3333, 0.3836], ["Ga", 0.3333, 0.6667, 0.3836], ["Ga", 0.3333, 0.1667, 0.3836], ["Ga", 0.5, 0.5, 0.3836], ["Ga", 0.6667, 0.8333, 0.3836], ["Ga", 0.5, 0.0, 0.3836], ["Ga", 0.6667, 0.3333, 0.3836], ["Ga", 0.8333, 0.6667, 0.3836], ["Ga", 0.8333, 0.1667, 0.3836], ["N", 0.1667, 0.6667, 0.3697], ["N", 0.3333, 1.0, 0.3697], ["N", 0.1667, 0.1667, 0.3697], ["N", 0.3333, 0.5, 0.3697], ["N", 0.5, 0.8333, 0.3697], ["N", 0.5, 0.3333, 0.3697], ["N", 0.6667, 0.6667, 0.3697], ["N", 0.8333, 1.0, 0.3697], ["N", 0.6667, 0.1667, 0.3697], ["N", 0.8333, 0.5, 0.3697], ["N", 0.0, 0.8333, 0.3697], ["N", 1.0, 0.3333, 0.3697], ["H", 0.3333, 1.0, 0.3476], ["H", 0.1667, 0.1667, 0.3476], ["H", 0.3333, 0.5, 0.3476], ["H", 0.5, 0.8333, 0.3476], ["H", 0.6667, 0.6667, 0.3476], ["H", 0.6667, 0.1667, 0.3476], ["H", 0.8333, 0.5, 0.3476], ["H", 0.0, 0.8333, 0.3476], ["H", 1.0, 0.3333, 0.3476], ["Ga", 0.0019, 0.5021, 0.9992], ["Ga", 0.1713, 0.8369, 0.0015], ["Ga", 0.0009, 0.0035, 0.0008], ["Ga", 0.1663, 0.3344, 0.999], ["Ga", 0.3346, 0.6678, 0.9995], ["Ga", 0.337, 0.1673, 0.0014], ["Ga", 0.5024, 0.504, 0.0009], ["Ga", 0.666, 0.8334, 0.9997], ["Ga", 0.5052, 0.0011, 0.0007], ["Ga", 0.6694, 0.3374, 0.0016], ["Ga", 0.8361, 0.6703, 0.0009], ["Ga", 0.8352, 0.1735, 0.9998], ["N", 0.1675, 0.6689, 0.0139], ["N", 0.3384, 0.0018, 0.0147], ["N", 0.1698, 0.1692, 0.0134], ["N", 0.3343, 0.4996, 0.0136], ["N", 0.5011, 0.833, 0.0142], ["N", 0.5017, 0.3369, 0.0145], ["N", 0.6693, 0.6695, 0.0142], ["N", 0.8327, 0.0026, 0.0132], ["N", 0.6678, 0.1698, 0.0144], ["N", 0.8373, 0.5047, 0.014], ["N", 0.0033, 0.8372, 0.0142], ["N", 0.0027, 0.337, 0.0144], ["Ga", 0.1665, 0.6664, 0.0561], ["Ga", 0.3343, 0.0001, 0.0568], ["Ga", 0.1672, 0.1677, 0.0562], ["Ga", 0.333, 0.4996, 0.056], ["Ga", 0.4999, 0.8329, 0.0563], ["Ga", 0.5003, 0.3341, 0.0567], ["Ga", 0.667, 0.6672, 0.0565], ["Ga", 0.8328, 0.0004, 0.0559], ["Ga", 0.6669, 0.1668, 0.0565], ["Ga", 0.8347, 0.5009, 0.0564], ["Ga", 0.0005, 0.8338, 0.0565], ["Ga", 0.0005, 0.334, 0.0562], ["N", 0.0, 0.5, 0.0703], ["N", 0.1667, 0.8333, 0.0703], ["N", 0.0, 0.0, 0.0703], ["N", 0.1667, 0.3333, 0.0703], ["N", 0.3333, 0.6667, 0.0703], ["N", 0.3333, 0.1667, 0.0703], ["N", 0.5, 0.5, 0.0703], ["N", 0.6667, 0.8333, 0.0703], ["N", 0.5, 0.0, 0.0703], ["N", 0.6667, 0.3333, 0.0703], ["N", 0.8333, 0.6667, 0.0703], ["N", 0.8333, 0.1667, 0.0703], ["Ga", 0.0, 0.5, 0.1128], ["Ga", 0.1667, 0.8333, 0.1128], ["Ga", 0.0, 0.0, 0.1128], ["Ga", 0.1667, 0.3333, 0.1128], ["Ga", 0.3333, 0.6667, 0.1128], ["Ga", 0.3333, 0.1667, 0.1128], ["Ga", 0.5, 0.5, 0.1128], ["Ga", 0.6667, 0.8333, 0.1128], ["Ga", 0.5, 0.0, 0.1128], ["Ga", 0.6667, 0.3333, 0.1128], ["Ga", 0.8333, 0.6667, 0.1128], ["Ga", 0.8333, 0.1667, 0.1128], ["N", 0.1667, 0.6667, 0.1267], ["N", 0.3333, 1.0, 0.1267], ["N", 0.1667, 0.1667, 0.1267], ["N", 0.3333, 0.5, 0.1267], ["N", 0.5, 0.8333, 0.1267], ["N", 0.5, 0.3333, 0.1267], ["N", 0.6667, 0.6667, 0.1267], ["N", 0.8333, 1.0, 0.1267], ["N", 0.6667, 0.1667, 0.1267], ["N", 0.8333, 0.5, 0.1267], ["N", 0.0, 0.8333, 0.1267], ["N", 1.0, 0.3333, 0.1267], ["Ga", 0.1667, 0.6667, 0.1692], ["Ga", 0.3333, 1.0, 0.1692], ["Ga", 0.1667, 0.1667, 0.1692], ["Ga", 0.3333, 0.5, 0.1692], ["Ga", 0.5, 0.8333, 0.1692], ["Ga", 0.5, 0.3333, 0.1692], ["Ga", 0.6667, 0.6667, 0.1692], ["Ga", 0.8333, 1.0, 0.1692], ["Ga", 0.6667, 0.1667, 0.1692], ["Ga", 0.8333, 0.5, 0.1692], ["Ga", 0.0, 0.8333, 0.1692], ["Ga", 1.0, 0.3333, 0.1692], ["N", 0.0, 0.5, 0.1831], ["N", 0.1667, 0.8333, 0.1831], ["N", 0.0, 0.0, 0.1831], ["N", 0.1667, 0.3333, 0.1831], ["N", 0.3333, 0.6667, 0.1831], ["N", 0.3333, 0.1667, 0.1831], ["N", 0.5, 0.5, 0.1831], ["N", 0.6667, 0.8333, 0.1831], ["N", 0.5, 0.0, 0.1831], ["N", 0.6667, 0.3333, 0.1831], ["N", 0.8333, 0.6667, 0.1831], ["N", 0.8333, 0.1667, 0.1831], ["Ga", 0.0, 0.5, 0.2255], ["Ga", 0.1667, 0.8333, 0.2255], ["Ga", 0.0, 0.0, 0.2255], ["Ga", 0.1667, 0.3333, 0.2255], ["Ga", 0.3333, 0.6667, 0.2255], ["Ga", 0.3333, 0.1667, 0.2255], ["Ga", 0.5, 0.5, 0.2255], ["Ga", 0.6667, 0.8333, 0.2255], ["Ga", 0.5, 0.0, 0.2255], ["Ga", 0.6667, 0.3333, 0.2255], ["Ga", 0.8333, 0.6667, 0.2255], ["Ga", 0.8333, 0.1667, 0.2255], ["N", 0.1667, 0.6667, 0.2394], ["N", 0.3333, 1.0, 0.2394], ["N", 0.1667, 0.1667, 0.2394], ["N", 0.3333, 0.5, 0.2394], ["N", 0.5, 0.8333, 0.2394], ["N", 0.5, 0.3333, 0.2394], ["N", 0.6667, 0.6667, 0.2394], ["N", 0.8333, 1.0, 0.2394], ["N", 0.6667, 0.1667, 0.2394], ["N", 0.8333, 0.5, 0.2394], ["N", 0.0, 0.8333, 0.2394], ["N", 1.0, 0.3333, 0.2394], ["H", 0.3333, 1.0, 0.2616], ["H", 0.1667, 0.1667, 0.2616], ["H", 0.3333, 0.5, 0.2616], ["H", 0.5, 0.8333, 0.2616], ["H", 0.6667, 0.6667, 0.2616], ["H", 0.6667, 0.1667, 0.2616], ["H", 0.8333, 0.5, 0.2616], ["H", 0.0, 0.8333, 0.2616], ["H", 1.0, 0.3333, 0.2616], ["O", 0.2579, 0.3418, 0.6936], ["O", 0.279, 0.8512, 0.8059], ["O", 0.9383, 0.3594, 0.7848], ["Hf", 0.5054, 0.3431, 0.7896], ["O", 0.1971, 0.0548, 0.8565], ["Hf", 0.8074, 0.3363, 0.9322], ["O", 0.9793, 0.4864, 0.8521], ["O", 0.4989, 0.7503, 0.7987], ["Hf", 0.7361, 0.2702, 0.7705], ["O", 0.9649, 0.3136, 0.9123], ["Ga", 0.2177, 0.9784, 0.7933], ["O", 0.3748, 0.1691, 0.9617], ["O", 0.6388, 0.1856, 0.914], ["O", 0.3523, 0.3658, 0.86], ["O", 0.9735, 0.6369, 0.8045], ["O", 0.6049, 0.3298, 0.8615], ["O", 0.9685, 0.9613, 0.6467], ["Hf", 0.9686, 0.1406, 0.9326], ["O", 0.3149, 0.8434, 0.6959], ["Ga", 0.8696, 0.5046, 0.6741], ["Hf", 0.0554, 0.3456, 0.6819], ["Hf", 0.9752, 0.2445, 0.8153], ["Ga", 0.616, 0.9374, 0.9339], ["Ga", 0.9047, 0.7368, 0.8259], ["O", 0.8015, 0.2372, 0.8382], ["O", 0.0724, 0.2732, 0.8544], ["O", 0.8525, 0.4939, 0.906], ["O", 0.9399, 0.131, 0.6933], ["Ga", 0.3164, 0.0002, 0.6731], ["Ga", 0.9652, 0.6334, 0.7636], ["O", 0.7848, 0.115, 0.6482], ["Hf", 0.8657, 0.8957, 0.7777], ["O", 0.4794, 0.1721, 0.6909], ["O", 0.571, 0.2833, 0.7526], ["O", 0.1127, 0.3092, 0.6456], ["Hf", 0.565, 0.4828, 0.875], ["O", 0.0016, 0.004, 0.9603], ["O", 0.1418, 0.325, 0.9589], ["O", 0.7592, 0.1188, 0.7456], ["O", 0.7623, 0.7712, 0.8138], ["O", 0.2051, 0.5283, 0.8968], ["Ga", 0.6638, 0.4636, 0.7327], ["O", 0.3221, 0.156, 0.6485], ["O", 0.3094, 0.6409, 0.961], ["O", 0.4708, 0.8348, 0.9107], ["O", 0.641, 0.807, 0.9595], ["O", 0.5054, 0.6946, 0.6942], ["Ga", 0.8344, 0.9811, 0.6682], ["Ga", 0.3545, 0.0007, 0.9443], ["O", 0.6556, 0.8229, 0.6498], ["O", 0.0586, 0.3315, 0.7322], ["O", 0.6747, 0.3582, 0.9617], ["O", 0.4471, 0.4831, 0.8024], ["O", 0.3342, 0.707, 0.6486], ["Ga", 0.4505, 0.8862, 0.7908], ["O", 0.4456, 0.8759, 0.7506], ["O", 0.5006, 0.9853, 0.9605], ["O", 0.0186, 0.5095, 0.65], ["Ga", 0.6099, 0.7686, 0.831], ["O", 0.4891, 0.9991, 0.6504], ["O", 0.0164, 0.6769, 0.6899], ["Hf", 0.1446, 0.4596, 0.764], ["Ga", 0.7808, 0.4037, 0.8426], ["O", 0.0299, 0.906, 0.8025], ["Ga", 0.9317, 0.1452, 0.7323], ["O", 0.24, 0.5738, 0.8275], ["O", 0.5956, 0.9076, 0.8487], ["O", 0.9965, 0.4933, 0.959], ["O", 0.2568, 0.7989, 0.8676], ["Ga", 0.9939, 0.8254, 0.67], ["O", 0.1961, 0.5452, 0.6959], ["O", 0.7326, 0.5154, 0.6955], ["O", 0.3336, 0.0256, 0.9063], ["Ga", 0.6208, 0.9317, 0.7345], ["Hf", 0.1427, 0.6774, 0.834], ["Ga", 0.1766, 0.9151, 0.8799], ["Ga", 0.6308, 0.0833, 0.8355], ["O", 0.4908, 0.0556, 0.8604], ["O", 0.0205, 0.8212, 0.9078], ["O", 0.5112, 0.4821, 0.6504], ["O", 0.179, 0.8706, 0.9612], ["O", 0.8336, 0.1892, 0.9605], ["O", 0.2158, 0.9371, 0.7521], ["Hf", 0.6667, 0.1752, 0.6747], ["Ga", 0.6747, 0.673, 0.9428], ["O", 0.9274, 0.77, 0.7504], ["O", 0.1417, 0.9693, 0.6941], ["O", 0.5291, 0.5062, 0.9602], ["O", 0.6961, 0.6348, 0.9051], ["O", 0.3493, 0.5538, 0.7492], ["Hf", 0.6591, 0.6451, 0.6793], ["Ga", 0.3437, 0.4889, 0.8333], ["O", 0.8531, 0.3317, 0.6905], ["O", 0.4827, 0.3329, 0.9076], ["O", 0.769, 0.5793, 0.8528], ["O", 0.1695, 0.8455, 0.6484], ["Ga", 0.1758, 0.6803, 0.6724], ["O", 0.1394, 0.6474, 0.7545], ["Ga", 0.3553, 0.5292, 0.7084], ["O", 0.6845, 0.3588, 0.8056], ["Ga", 0.2694, 0.8167, 0.7352], ["O", 0.5137, 0.4799, 0.7088], ["O", 0.8444, 0.7058, 0.9606], ["O", 0.0211, 0.7591, 0.857], ["Ga", 0.446, 0.8799, 0.8757], ["O", 0.8776, 0.0603, 0.7986], ["O", 0.5914, 0.0708, 0.7961], ["Ga", 0.0137, 0.8537, 0.9458], ["Ga", 0.068, 0.9281, 0.7302], ["Hf", 0.4113, 0.3144, 0.6784], ["O", 0.3438, 0.1616, 0.7958], ["O", 0.5153, 0.6192, 0.8544], ["Ga", 0.0506, 0.4024, 0.8771], ["O", 0.7874, 0.0002, 0.9178], ["O", 0.8266, 0.465, 0.7496], ["O", 0.6757, 0.8195, 0.7542], ["O", 0.111, 0.161, 0.9059], ["Ga", 0.4955, 0.8317, 0.6702], ["Ga", 0.5072, 0.1817, 0.8891], ["Ga", 0.5188, 0.6316, 0.7706], ["O", 0.6931, 0.331, 0.6481], ["O", 0.158, 0.342, 0.7945], ["Ga", 0.1888, 0.2022, 0.8704], ["O", 0.9986, 0.0362, 0.7472], ["Ga", 0.8829, 0.6544, 0.8891], ["Ga", 0.5096, 0.3383, 0.9461], ["O", 0.831, 0.6594, 0.6493], ["Hf", 0.1624, 0.4972, 0.9384], ["O", 0.8299, 0.8272, 0.6918], ["O", 0.6151, 0.5359, 0.7639], ["O", 0.6263, 0.9784, 0.6959]]}, "definitions": "The barrier for holes is the channel's valence edge less the insulator's, and that for electrons is the insulator's conduction edge less the channel's. By our own rule, the glass's valence edge passes over one filled level for every 20 anions, which in oxides usually puts it 0.2 to 0.7 eV under the highest, and with nitrogen can put it further. Its conduction edge passes over up to as many empty levels that are spread over fewer than ten atoms.", "run_times": ["r²SCAN and HSE06 on the channel's crystal (4 atoms): 11 s on 16 vCPUs (Intel Xeon).", "melt, quench and vibrations of the glass with PET-MAD, 6 runs (114 atoms): 2,426 to 3,129 s each on 4 vCPUs (AMD EPYC).", "r²SCAN relaxation of the glass in the DFT code, 6 runs (114 atoms): 169 to 341 s each on 16 vCPUs (AMD EPYC, Intel Xeon).", "levels of the glass in the DFT code, once with HSE06 and twice with dielectric-dependent PBE0, 6 runs (114 atoms): 512 to 925 s each on 16 vCPUs (AMD EPYC, Intel Xeon).", "melt and quench of the insulator on the channel with PET-MAD, 10 runs (299 atoms): 1,456 to 3,195 s each on 16 vCPUs (AMD EPYC).", "r²SCAN relaxation of the stack in the DFT code, 10 runs (389 atoms): 411 to 1,164 s each on 16 vCPUs (AMD EPYC, Intel Xeon)."]}